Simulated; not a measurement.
{"formula": "Cs2CaHg2Se4", "space_group": "C2/m", "property": "spin–orbit splittings at the band edges", "method": {"name": "r²SCAN with spin–orbit coupling", "program": "dft", "known_error": "In our tests on 11 semiconductors with no atom heavier than tellurium, r²SCAN's split-off energies were typically 5% under the measured ones (in Carrier and Wei, arXiv:cond-mat/0403409), while its gaps are usually too narrow, and its spin splittings have had only one test against measurement (Sakano et al., arXiv:1205.3005)."}, "notes": ["The bands, and so the gap, were made self-consistent with spin–orbit coupling, with no atom moved.", "The crystal has an inversion, which with time reversal keeps every level twofold, so no band's spins are split.", "The remaining notes are on the crystal's structure and ground state.", "The gap in r²SCAN+rVV10 is typically 20 to 30% too narrow, by our tests.", "With spin–orbit coupling a gap in r²SCAN+rVV10 is usually too narrow, so it needn't be nearer the real one than the gap without."], "values": {"r²SCAN_gap_without_the_coupling_eV": 1.49, "r²SCAN_gap_with_the_coupling_eV": 1.36, "valence_top_at": "Γ", "conduction_bottom_at": "Γ", "valence_spin_splitting_meV": 0, "valence_spin_splitting_coefficient_α_eV_Å": 0, "conduction_spin_splitting_meV": 0, "conduction_spin_splitting_coefficient_α_eV_Å": 0}, "structure": {"cell": {"a": 16.391, "b": 4.365, "c": 8.335, "beta": 107.85}, "sites": [["Cs", "4i", 0.1288, 0, 0.5584], ["Ca", "2a", 0, 0, 0], ["Hg", "4i", 0.3369, 0, 0.024], ["Se", "4i", 0.2021, 0, 0.1774], ["Se", "4i", 0.4895, 0, 0.2353]], "relaxed_in": "r²SCAN+rVV10", "starting_structure": "a calculated one from the Alexandria database"}, "ground_state": {"method": "r²SCAN+rVV10", "program": "dft", "energy_above_hull_meV_per_atom": 16, "magnetic_order": "none"}, "notes_on_the_results": {"notes": ["Without the coupling, the valence edge at Γ has three levels within 283 meV. With it, the second pair of levels there lies 175 meV lower than the first, and the third 479 meV lower. The closest fit to one threefold level has a split-off energy of 306 meV. That doesn't count as a value, since the fit misses one of the levels by 29 meV.", "Without the coupling, the conduction edge isn't a threefold level that lies clear of the other bands, so it gets no split-off energy."]}, "run_times": {"this_property": ["r²SCAN single point, 2 runs (9 atoms): 12 s (36 k-points) and 35 s (144 k-points) on 4 vCPUs (Intel Xeon).", "r²SCAN single point with band energies (9 atoms, 36 k-points, bands at 85 k-points): 5 s on 16 vCPUs (AMD EPYC).", "r²SCAN single point with band energies (9 atoms, 36 k-points, bands at 5 k-points): 15 s on 4 vCPUs (Intel Xeon).", "r²SCAN+SOC single point with band energies (9 atoms, 36 k-points, with a search for the band edges over many further k-points): 33 s on 16 vCPUs (Intel Xeon).", "Together these used 14 vCPU-minutes."]}}